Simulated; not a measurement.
{"formula": "La2NiAg3", "space_group": "Pmm2", "property": "optical response and colour of a metal", "method": {"name": "r²SCAN", "program": "dft", "known_error": "In our tests on 21 metals, its reflectance near 633 nm missed the measured one by 4 percentage points in the median, but by 19 to 28 in copper, TiN and AuAl₂, and in an earlier test by 38 in VN."}, "notes": ["The spectrum is that of independent particles, without local fields or spin–orbit coupling. The free electrons' damping isn't calculated, but taken as 0.1 eV. The transitions between bands are smeared by 0.1 eV, and their lifetimes, which would smooth peaks and dips, are left out.", "A reflectance is a flat surface's at normal incidence, and the colour is that of its mirror reflection in daylight. They and ε are means over polarisations. The film is free-standing and has that mean ε, and the sunlight is AM1.5G. The sphere is far smaller than the wavelength, and a value for a range is a mean over photon energy. The dip is the lowest clear local minimum from 390 to 750 nm, and its place is only rough.", "r²SCAN puts the filled d bands of Ag too high, so any transitions from them begin too low, in a true metal by some tenths of an eV. r²SCAN misplaces the f levels of La, so the transitions from or to them are unreliable.", "The lowest plasmon is taken as the first energy at which ε₁ rises through zero with an ε₂ under 2, or under 5 if that zero is sharp. The strongest peak of energy loss can lie far higher. Over 8 eV ε₁ often grazes zero, so the plasmon can be many eV wide, and another zero could have counted. Its energy hasn't been tested against measurement."], "structure": {"cell": {"a": 3.814, "b": 4.745, "c": 7.82}, "sites": [["La", "1a", 0, 0, 0], ["La", "1b", 0, 0.5, 0.4546], ["Ni", "1c", 0.5, 0, 0.2849], ["Ag", "1c", 0.5, 0, 0.6211], ["Ag", "1d", 0.5, 0.5, 0.1457], ["Ag", "1d", 0.5, 0.5, 0.7987]], "relaxed_in": "r²SCAN", "starting_structure": "a calculated one from the Alexandria database"}, "values": {"unscreened_plasma_energy_of_free_electrons_eV": 3.97, "least_unscreened_plasma_energy_over_polarisations_eV": 3.58, "polarisation_of_plasmon_and_onset": "along b", "lowest_plasmon_eV": 10.4, "interband_onset_eV": null, "reflectance_percent": {"450 nm": 56, "550 nm": 52, "633 nm": 56, "650 nm": 58}, "permittivity_at_633_nm": {"ε1": -5.1, "ε2": 13}, "dip_in_reflectance": {"wavelength_nm": 560, "reflectance_percent": 51}, "interband_ε2": {"0.5 eV": 54, "0.75 eV": 48, "1 eV": 37, "1.25 eV": 29, "1.5 eV": 21, "2 eV": 12, "3 eV": 7.4, "5 eV": 4.8}, "plasmonic_quality_−ε1/ε2_at_633_nm": 0.4, "colour_CIELAB": {"L*": 78, "a*": 1, "b*": -2, "C*": 2}, "sunlight_absorbed_by_an_opaque_piece_percent": 38, "daylight_through_a_10_nm_film_percent": 32, "width_of_hyperbolic_range_eV": 0.0, "absorption_of_a_small_sphere_in_water_um2_per_um3": {"400 to 700 nm": 25, "700 to 1350 nm": 5.4}, "mean_interband_ε2_from_800_to_2500_nm": 38}, "ground_state": {"method": "r²SCAN", "program": "dft", "energy_above_hull_meV_per_atom": 58, "magnetic_order": "none"}, "notes_on_the_results": {"notes": ["The free electrons' plasma energy is 3.97 eV (3.6 along a, 4.3 along b and 4.0 along c). The plasmon is given for light polarised along b, where the crystal conducts best. That polarisation's ε₁ first rises through zero at 4.56 eV, but with an ε₂ of 4.1 that is too damped to count as a plasmon. With such a loss a zero counts only if its width is under a fifth of its energy, and this one's width is 4.02 eV. The lowest zero that is sharp, or has little loss, is the plasmon at 10.40 eV.", "Up to 8 eV, the mean ε₂ of the transitions between bands has a local peak of 5.8 at 5.4 eV. For light polarised along b, the ε₂ of the transitions between bands is already over 1 at 0.3 eV, the lowest energy that is looked at, so no onset is given. A clear window, in which it stays under 1 just above the plasmon, is looked for only where the plasmon lies under 5 eV.", "At 633 nm, depending on the polarisation, it reflects 54% along a, 54% along b and 59% along c, a contrast of 6 points by the unrounded values.", "Between 0.5 and 5 eV, a small sphere of it in water absorbs with its most prominent peak at 4.36 eV, where its cross-section for each volume is 79 μm² per μm³ and ε is −1.6 + 3.9i for the polarisation that absorbs most. The sphere's plasmon needs ε₁ near −3.5 and a small ε₂.", "From 4.57 eV to 6.13 eV, ε₁ is negative for one polarisation and positive for another, and that is the widest of several such stretches. But to count as hyperbolic it has to be larger in size than ε₂ in both, and no such range is 0.05 eV wide. Within that stretch it comes nearest at 4.72 eV, where ε is −0.81 + 5.4i along a, 0.61 + 3.7i along b and 0.07 + 4.0i along c."]}, "run_times": {"this_property": ["r²SCAN single point with independent-particle optics (6 atoms, 432 k-points, 216-point k-mesh for the optics, 120 bands, k·p interpolation between the k-points): 1.9 min on 4 vCPUs (AMD EPYC)."]}}